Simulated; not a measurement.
{"formula": "ScRuH3", "space_group": "Cmc2_1", "property": "electric field gradients and quadrupole couplings", "method": {"name": "r²SCAN", "program": "dft", "known_error": "In our tests on 74 crystals, 83 quadrupole couplings of various elements lay typically 10% from the measured ones, and within 25% four times in five, though small ones can be far off."}, "notes": ["The gradients are for atoms at rest. Vzz is the tensor's principal value of largest size. A coupling is the size of eQVzz/h, for the isotope's tabulated quadrupole moment Q (Stone, IAEA, INDC(NDS)-0833, 2021). A site's number counts its element's sites in the structure's order.", "Our tests had no ²H."], "values": {"sites": {"Sc": {"Vzz_1e21_V_per_m2": 1.78, "asymmetry": 0.64, "Vzz_axis": "along b (towards a neighbouring H)", "isotope": "45Sc", "quadrupole_coupling_size_MHz": 9.47, "highest_NQR_line_MHz": 1.94}, "Ru": {"Vzz_1e21_V_per_m2": 12.0, "asymmetry": 0.4, "isotope": "101Ru", "quadrupole_coupling_size_MHz": 133, "highest_NQR_line_MHz": 38.9}, "H1": {"Vzz_1e21_V_per_m2": 1.13, "asymmetry": 0.21, "isotope": "2H", "quadrupole_coupling_size_MHz": 0.078, "highest_NQR_line_MHz": 0.062}, "H2": {"Vzz_1e21_V_per_m2": 0.8, "asymmetry": 0.03, "isotope": "2H", "quadrupole_coupling_size_MHz": 0.055, "highest_NQR_line_MHz": 0.042}, "H3": {"Vzz_1e21_V_per_m2": 0.77, "asymmetry": 0.0, "isotope": "2H", "quadrupole_coupling_size_MHz": 0.053, "highest_NQR_line_MHz": 0.04}}}, "structure": {"cell": {"a": 3.295, "b": 11.264, "c": 4.675}, "sites": [["Sc", "4a", 0, 0.1343, 0], ["Ru", "4a", 0, 0.4172, 0.0034], ["H", "4a", 0, 0.0496, 0.5834], ["H", "4a", 0, 0.3091, 0.2485], ["H", "4a", 0, 0.3094, 0.7542]], "relaxed_in": "r²SCAN", "starting_structure": "a calculated one from the Alexandria database"}, "ground_state": {"method": "r²SCAN", "program": "dft", "energy_above_hull_meV_per_atom": 0, "magnetic_order": "none"}, "notes_on_the_results": {"notes": ["The remaining notes are on the crystal's structure and ground state.", "At its size, the gap in r²SCAN is typically 20 to 40% too narrow, by our tests, and can be under half the real one."]}, "run_times": {"this_property": ["r²SCAN single point with electric field gradients (10 atoms, 480 k-points): 15 s on 4 vCPUs (Intel Xeon)."]}}